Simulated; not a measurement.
{"formula": "ZnCr2Se4", "space_group": "Fd-3m", "property": "relaxed structure and ground state", "method": {"name": "r²SCAN+D3", "program": "dft", "in_general": "The crystal is relaxed with density functional theory in a plane-wave PAW code, using r²SCAN+D3, with spin. That is r²SCAN, a meta-GGA functional, with the D3(BJ) correction for dispersion forces. DFT starts from a learned potential's guess (PET-MAD or PET-OMat) where that lies near the starting structure, and from the starting structure too where the guess goes far. A few collinear magnetic orders are tried wherever a moment survives, and the relaxation keeps the starting symmetry unless such an order lowers it. All this is at 0 K, for perfectly ordered crystals, without zero-point energy, spin–orbit coupling or a Hubbard U. D3 adds an attraction between pairs of atoms, whose strength goes by their elements and their numbers of neighbours. It is used with Becke–Johnson damping and without its three-body term. D4 has one, but its pair terms differ too, since they depend on charges and have other fitted numbers. In the binding between layers, chains or molecules, that difference outweighed the triples in about half of 38 crystals that we compared. For some elements the pairs' strength can change abruptly with the number of neighbours, which put steps of up to 75 meV per atom in the energies of their measured crystals as we scaled the cells. Such steps turned up with Cr, Mn, Fe, Co, Ni, Ge, Mo, Tc, Ru, Pd, In, Sn, W, Re, Tl and Pb, though seldom with some of them."}, "notes": ["The dispersion term of r²SCAN+D3 can change abruptly with an atom's number of neighbours. As we scaled measured crystals' cells, this put steps of up to 53 meV per atom in the energies of some with Cr. We didn't check this crystal or its elements' references for such a step. One could make its cell and energy wrong."], "caution": "Some of these results are doubtful; see the notes after them.", "values": {"volume_Å3_per_atom": 20.49, "density_g_per_cm3": 5.62, "formation_energy_eV_per_atom": -0.895, "band_gap_eV": 0.63, "least_direct_gap_eV": 0.71, "magnetic_order": "ferromagnetic", "net_spin_moment_μB_per_formula_unit": 6.0, "largest_atomic_spin_moment_μB": 2.89}, "structure": {"origin_choice": 2, "cell": {"a": 10.468}, "sites": [["Zn", "8a", 0.125, 0.125, 0.125], ["Cr", "16d", 0.5, 0.5, 0.5], ["Se", "32e", 0.2592, 0.2592, 0.2592]], "relaxed_in": "r²SCAN+D3", "starting_structure": "a calculated one from the Materials Project", "before_relaxation": {"space_group": "Fd-3m", "origin_choice": 2, "cell": {"a": 10.542}, "sites": [["Zn", "8a", 0.125, 0.125, 0.125], ["Cr", "16d", 0.5, 0.5, 0.5], ["Se", "32e", 0.2596, 0.2596, 0.2596]]}}, "notes_on_the_results": {"notes": ["Relaxed ZnCr₂Se₄: space group Fd-3m, 14 atoms in the primitive cell, 20.49 Å³ per atom, 5.62 g/cm³", "Neighbours: Zn has 4 Se at 2.43 Å [ZnSe₄ tetrahedron]. Cr has 6 Se at 2.52 Å [CrSe₆ octahedron, angles 86 to 94°]. Se has 1 Zn at 2.43 Å and 3 Cr at 2.52 Å. The shortest Cr–Cr distance is 3.70 Å.", "Formation energy: −0.895 eV per atom, from hcp Zn (space group P6_3/mmc), antiferromagnetic bcc Cr (space group Im-3m) and trigonal Se (space group P3_121).", "D3's coefficients for Cr aren't steady in this crystal. As its lengths go from 85% to 102%, their change moves D3's energy by 52 meV per atom, by the program s-dftd3. In our tests of HSE06+D3, crystals in which it moved by over 8 meV per atom typically came out 2% larger in volume than in r²SCAN+rVV10, and others 3% smaller. So this cell and its energy may be false.", "Magnetism: ferromagnetic, with a net moment of 6.00 μB per formula unit (μ₀M = 0.488 T). The moments within atomic spheres, whose radii are about 0.4 of each atom's shortest bond and so grow with it, are Cr 2.89, Se −0.08 μB.", "This is the lowest state found from six collinear starts. On the structure relaxed from parallel spins, rougher runs with fewer k-points give the states these energies in meV per Cr, by the share of Cr–Cr pairs that are opposed: parallel, 0; 1/4 at 3.70 Å and half at 6.41 Å, +9.0; 1/3 at 3.70 Å and 2/3 at 6.41 Å, +10.9; 2/3 at 3.70 Å and 1/3 at 6.41 Å, +31. With each relaxed and with the full k-points, the best other state lies 7.8 meV per Cr higher. The gap depends on that small lead: on the k-points of the final runs in r²SCAN+D3, the opposed order at +7.8 meV per Cr has a gap about 0.5 eV wider than this one's. The list leaves out further states, from +41 up.", "Band gap (r²SCAN+D3): 0.63 eV, from the top of the valence bands at Γ in the majority spin to the bottom of the conduction bands at Γ in the other. The least direct gap within one spin is 0.71 eV, at Γ."], "on_the_method": {"caveats": ["D3's coefficients for Cr aren't steady in this crystal. As its lengths go from 85% to 102%, their change moves D3's energy by 52 meV per atom, by the program s-dftd3. In our tests of HSE06+D3, crystals in which it moved by over 8 meV per atom typically came out 2% larger in volume than in r²SCAN+rVV10, and others 3% smaller. So this cell and its energy may be false.", "D3's coefficients change steeply with this crystal's size, which may have given it a false cell, energy, modulus or magnetic order."]}}, "run_times": {"this_calculation": ["r²SCAN+D3 single point, 8 runs: from 4 s (14 atoms, 4×4×4 k-mesh, light settings) to 43 s (28 atoms, 32 k-points, spin-polarised, light settings) on 4 vCPUs, summing to 2.6 min.", "r²SCAN+D3 single point, 2 runs (28 atoms, spin-polarised): 12 s (32 k-points, light settings) and 30 s (64 k-points) on 16 vCPUs.", "r²SCAN+D3 relaxation, 2 runs (spin-polarised): 10 s (14 atoms, 4×4×4 k-mesh, 5 steps) and 27 s (28 atoms, 25 k-points, 4 steps) on 16 vCPUs (Intel Xeon).", "r²SCAN+D3 single point with band energies (14 atoms, 128 k-points, bands at 32 k-points, spin-polarised): 10 s on 16 vCPUs (AMD EPYC).", "r²SCAN+D3 single point with band energies (14 atoms, 128 k-points, bands at 2 k-points, spin-polarised): 18 s on 4 vCPUs (Intel Xeon).", "s-dftd3, D3 dispersion energies at several volumes (14 atoms): 1 s on 4 vCPUs (AMD EPYC).", "Together these used 35 vCPU-minutes."]}}